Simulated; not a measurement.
{"formula": "Na3Pm2AcSe6", "space_group": "C2/m", "property": "refractive index and optical absorption", "method": {"name": "r²SCAN+rVV10 by independent particles, moved to HSE06's gap, without excitons, local fields, phonons or spin–orbit coupling", "program": "our DFT code", "known_error": "We have no test with 4f electrons held in the core, and in our tests on 54 other crystals with direct gaps over 1.2 eV, it missed the refractive index measured below the gap by 3% on average."}, "notes": ["The 4f electrons of Pm are held in the core, so every transition from or to them is missing, and the real crystal can absorb light below these onsets.", "Spin–orbit coupling, which is left out, narrows the band gap by an estimated 0.11 eV, but hardly changes the least direct one.", "The onsets share the error of HSE06's gap. In our tests on six semiconductors with 4f electrons in the core, HSE06's gap was narrower than the measured one, mostly an edge of absorption, by 0.35 eV on average and by up to 0.6.", "Coordinates of k are in the reciprocal axes of the conventional cell.", "The remaining notes are on the crystal's structure and ground state.", "Pm is calculated as trivalent, with its 4f electrons held in the core, so their moment and levels are left out. Its PAW file is pslibrary's, regenerated with an added f projector that was set by agreement with VASP.", "The gap in r²SCAN+rVV10 is usually too narrow, but the 4f levels that are left out, above all Pr's and Tb's, can really lie inside a wide gap, and make the real one narrower still.", "With spin–orbit coupling a gap in r²SCAN+rVV10 is usually too narrow, so it needn't be nearer the real one than the gap without.", "The ground state's values with spin–orbit coupling are our DFT code's without it, plus the changes that VASP finds in r²SCAN, since our DFT code can't add it with our PAW files that hold 4f electrons in the core."], "caution": "The crystal's structure or ground state is in some doubt; see the notes after the results.", "structure": {"cell": {"a": 7.464, "b": 12.932, "c": 7.315, "beta": 109.93}, "sites": [["Na", "2a", 0, 0, 0], ["Na", "4g", 0, 0.334, 0], ["Pm", "4h", 0, 0.1669, 0.5], ["Ac", "2d", 0, 0.5, 0.5], ["Se", "4i", 0.2347, 0, 0.7432], ["Se", "8j", 0.2462, 0.1732, 0.2587]], "relaxed_in": "r²SCAN+rVV10", "starting_structure": "a calculated one from the Alexandria database"}, "values": {"refractive_index_at_long_wavelengths": 2.35, "electronic_permittivity": 5.52, "refractive_index_at_589_nm": 2.51, "refractive_index_at_589_nm_by_polarisation": {"perpendicular to the ab plane": 2.4, "along b": 2.56, "along a": 2.56}, "birefringence_at_long_wavelengths": 0.118, "birefringence_at_589_nm": 0.152, "abbe_number": 11, "onset_of_direct_absorption_at_1_per_μm_eV": 3.36, "onset_above_band_gap_eV": 0.65, "onset_of_direct_absorption_at_10_per_μm_eV": 3.45, "direct_absorption_at_589_nm_per_μm": 0, "efficiency_of_an_ideal_solar_cell_0.5_μm_thick_by_direct_absorption_percent": 1.8}, "ground_state": {"method": "r²SCAN+rVV10", "program": "our DFT code", "energy_above_hull_meV_per_atom": 7, "magnetic_order_without_4f_moments": "none"}, "notes_on_the_results": {"notes": ["Every transition is moved up by 0.47 eV, which makes the least direct gap 3.05 eV, as in HSE06. The band gap in HSE06 is 2.71 eV, and without phonons nothing is absorbed between the two.", "The transition across r²SCAN+rVV10's least direct gap, at the zone-boundary point k = (0.5, 0.5, −0.5), is weak: its Kane energy 2|p|²/m is 0.04 eV, as a mean over polarisations. The first transition at that point whose mean Kane energy is 1 eV or more lies 0.37 eV higher.", "Direct absorption that is under 1 per μm, but can still matter in a thick piece, begins at the least direct gap of 3.05 eV.", "The polarisations' onsets lie close together: their spread, from where one reaches 1 per μm to where all do, is 0.03 eV.", "Up to 10 eV, the mean ε₂, smoothed by 0.1 eV, has peaks of 8.4 at 4.1 eV and 9.5 at 6.5 eV.", "Sunlight (AM1.5G) offers 3.9 mA/cm² above the band gap of 2.71 eV, of which a film 500 nm thick on a mirror, with no reflection at its front, absorbs 0.8 by direct transitions. With only the radiative loss of a perfect absorber with that gap, a film's efficiency would be 1.8%. With so indirect a gap a real film also absorbs with a phonon's help, as silicon does, and could be far more efficient.", "The remaining notes are on the crystal's structure and ground state.", "The ground state's band edges weren't searched for again with spin–orbit coupling, so its gap with that may be too wide."]}, "run_times": {"this_property": ["Our DFT code, HSE06 single point with band energies (12 atoms, 30 k-points, bands at 5 k-points): 3.7 min on 32 vCPUs (Intel Xeon).", "Our DFT code, r²SCAN+rVV10 single point with independent-particle optics, 2 runs (12 atoms, 60 k-points): 83 s (1 k-point for the optics, 48 empty bands) and 23 min (82 empty bands, k·p interpolation between the k-points) on 4 vCPUs (Intel Xeon).", "Together these used 3.6 vCPU-hours."]}}